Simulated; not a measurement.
{"step": "Al(CH2CHCH2)(C2H5)* → Al(CH2CHCH2)* + C2H5*", "face": "NiAl(100)", "about": "Part of a network of reactions for the thermal atomic layer deposition of NiAl on itself. The slab was cut from the crystal at rev-vdW-DF2's lattice (a = 2.881 Å), and is 8.6 Å thick, with its lowest 57% of atoms held and Al outermost. In rev-vdW-DF2 its surface energy is 26% above that of the lowest face that was tried, (110), at chemical potentials midway between those of the film's equilibria with its two neighbouring solids. In rev-vdW-DF2's tests of this slab with Cl, CO and an adatom, a finer k-mesh than the energies' moved an energy of adsorption by up to 0.02 eV (1.4%), a wider cell (where the site was the same) by 0.007 eV (0.4%), and more held layers by 0.03 eV (1.9%), where the percentages are of those energies' mean size.", "method": "Plane-wave PAW DFT in our DFT code. rev-vdW-DF2 made the structures and vibrations, from starts that learned potentials proposed, and r²SCAN+rVV10, optB88-vdW and RPBE are single points on those structures. optB88-vdW is close kin to rev-vdW-DF2, so their agreement shows little, and RPBE has no dispersion, so it binds large fragments too weakly. A star marks what is adsorbed. Each fragment is alone in its cell on a clean face, where a film that grows is crowded and rough. Energies are electronic, with no zero-point energy unless they say so. The slab is Al48Ni36, with its lowest 48 atoms held, in a cell of 1.00 nm² by 27.5 Å, with a dipole correction. Its k-mesh is 2×2 shifted for structures and 3×3 shifted for energies, which are extrapolated from a Gaussian smearing of 0.2 eV. Each energy had a search for lower electronic states. rev-vdW-DF2's also tested for a magnet, and the other methods have spin only where it found one. Wavenumbers are with the slab held still, so by the reduced mass the stretch of a bond to one of its atoms is too low, by up to about half where that atom is much the lighter. Reactants and products are each at their lowest found, and apart, from runs that aren't among those timed here. Atoms count as bonded within 1.22 times the sum of their covalent radii plus 0.1 Å, and hollows of different stacking aren't told apart.", "search": "The learned potential PET-MAD began 18 scans and 40 guesses with the bonds half made, and refined the lowest, which it also tried at 24 other places. Another learned potential climbed from 32 copies of the lowest tops. A second search began from a low pose of Al(CH2CHCH2)(C2H5)* that DFT had relaxed, and DFT also tried pulling that apart. DFT tried 3 of the lowest paths, and a lower one may exist. Moves between sites and conformers are taken to be faster than the step. One calculator jumped between all these structures, which is the likely cause of any warning on its trajectory's energy.", "known_errors": ["Against 15 barriers of small molecules on Ru, Rh, Ir and NiAl, derived from measurements (three are those of functionals that match molecular beams, one of them RPBE), the mean absolute error was 0.41 eV (46% of the mean size) in rev-vdW-DF2, 0.50 (55%) in r²SCAN+rVV10, 0.35 (39%) in optB88-vdW and 0.16 (18%) in RPBE. On average rev-vdW-DF2 put the 7 from the gas 0.56 eV (77%) too low, the 5 splittings on the surface 0.29 eV (31%) too low and the 3 recombinations 0.28 eV (22%) too high. In rev-vdW-DF2, 29 differences between them of over 0.2 eV (0.87 on average) were 58% off, and 86% had the right sign. So rev-vdW-DF2 missed our pass mark (0.2 eV and 25%, with differences under 50% off and 85% right in sign). RPBE met it. Trends between faces are barely tested. No measured case had a halogen, a precursor or a large ligand, or was on Mo or a silicide.", "In all 26 whole reactions that were checked against tabulated enthalpies (of metal halides, carbonyls and RuO₄), all four methods put the way from the gaseous precursor to the film too far uphill, by a mean 1.6 to 1.9 eV a molecule (47% to 57% of the mean size). Their spread doesn't show this error, and how it's shared among the steps is unknown.", "A random 162 steps were searched again on PET-MAD alone, about three times as hard and from another seed. In rev-vdW-DF2 its top was over 0.1 eV lower (about 14% of a typical barrier) in 24, and that much higher in 11. Only 10 of the lower ones were converged saddles that lead to the products, and those were at most 0.5 eV lower.", "As a test of the program alone, VASP made r²SCAN+rVV10 single points on the same structures for 1099 steps of smaller fragments without spin. Its barriers differed from our DFT code's by a mean 0.004 eV (0.6% of their mean size), and by at most 0.03."], "outcome": "The top is a saddle that was converged on DFT's forces, with a negative curvature along its mode. DFT relaxations from its two sides gave the structures before and after it. Those could stop at 0.05 eV/Å, so either may be a shelf and no true minimum.", "top_above_the_reactants_eV": {"rev-vdW-DF2": 0.99, "r²SCAN+rVV10": 1.04, "optB88-vdW": 0.99, "RPBE": 1.26, "range": "0.27 eV, 25% of their mean size (0.05 eV without RPBE)"}, "reaction_energy_eV": {"rev-vdW-DF2": -0.17, "r²SCAN+rVV10": -0.18, "optB88-vdW": -0.16, "RPBE": 0.06, "range": "0.24 eV, 168% of their mean size (0.02 eV without RPBE)", "signs": "differ, but only by RPBE's"}, "rates": {"about": "By transition-state theory, at kT/h over the highest in free energy of the top and the two sides, with no tunnelling, diffusion or count of equivalent paths. Where two fragments meet, a constant is per site, and is to be multiplied by both coverages. The adsorbate's atoms vibrate harmonically on a rigid slab, with imaginary modes and those under 50 cm⁻¹ raised to that, which understates the entropy of what is loosely bound.", "°C": [200, 300, 400], "forward": {"rev-vdW-DF2_zero_point_change_to_the_top_eV": -0.03, "rev-vdW-DF2_prefactor_over_the_top_at_300_°C_per_s": "1.2e+12", "log10_rate_constant_per_s": {"rev-vdW-DF2": [1.8, 3.6, 4.9], "r²SCAN+rVV10": [1.3, 3.2, 4.5], "optB88-vdW": [1.8, 3.6, 4.9], "RPBE": [-1.1, 1.2, 2.8], "range": [2.9, 2.4, 2.1], "range_without_RPBE": [0.5, 0.4, 0.4]}}, "backward": {"rev-vdW-DF2_zero_point_change_to_the_top_eV": 0.0, "rev-vdW-DF2_prefactor_over_the_top_at_300_°C_per_s": "2.6e+12", "log10_rate_constant_per_s": {"rev-vdW-DF2": [0.0, 2.2, 3.7], "r²SCAN+rVV10": [-0.6, 1.7, 3.3], "optB88-vdW": [0.2, 2.3, 3.8], "RPBE": [-0.4, 1.8, 3.4], "range": [0.8, 0.6, 0.5], "range_without_RPBE": [0.8, 0.6, 0.5]}}}, "in_rev-vdW-DF2": {"apart": {"Al(CH2CHCH2)(C2H5)*": "Al to 4 Al; C to 1 Al (×3)", "Al(CH2CHCH2)*": "Al to 4 Al; C to 1 Al (×3)", "C2H5*": "C to 1 Al"}, "along_the_path": {"before": {"eV_against_the_top_on_the_structures_mesh": -0.13, "parting_Al1–C2_Å": 2.08, "bonded": "Al to 2 Al; C to 1 Al (×3)"}, "top": {"eV_against_the_top_on_the_structures_mesh": 0.0, "parting_Al1–C2_Å": 2.39, "bonded": "Al to 3 Al; C to 1 Al (×3)"}, "after": {"eV_against_the_top_on_the_structures_mesh": -0.87, "parting_Al1–C2_Å": 4.75, "bonded": "Al to 4 Al; C to 1 Al (×3)"}}, "at_the_top": {"bonds_to_the_slab_Å": {"Al1–Al(s)": [2.45, 2.92, 3.07], "C2–Al(s)": [2.17], "C12–Al(s)": [2.11], "C14–Al(s)": [2.02]}, "own_bonds_Å": {"Al1–C2": 2.39, "Al1–H3": 1.96, "C2–C5": 1.54, "Al1–C9": 1.95, "Al1–C12": 2.49, "C9–C12": 1.54, "C12–C14": 1.55}, "bader_charge_e": -2.09, "bader_charges_e": {"Al1": 0.83, "C2": -0.72, "C5": 0.02, "C9": -0.67, "C12": -0.64, "C14": -0.66}, "work_function_eV": {"clean": 4.22, "with_it": 3.74}, "largest_move_of_a_slab_atom_Å": 0.19, "wavenumbers_cm-1": "71i 74 98 109 144 155 178 199 209 230 264 351 358 387 479 504 551 631 683 813 889 908 944 957 981 990 1033 1090 1125 1169 1186 1263 1346 1362 1371 1377 1417 1434 2686 2801 2878 2889 2890 2929 2936 2951 2983 3000", "structure_Å": "Al1 0.00 0.00 2.13; C2 1.98 1.32 2.32; H3 1.43 0.84 3.17; H4 2.89 0.68 2.29; C5 2.34 2.70 2.89; H6 1.52 3.42 2.79; H7 2.62 2.64 3.96; H8 3.22 3.12 2.36; C9 -1.50 0.49 3.27; H10 -2.11 -0.41 3.46; H11 -1.37 1.05 4.21; C12 -2.08 1.36 2.14; H13 -3.16 1.55 2.31; C14 -1.32 2.72 2.04; H15 -1.97 3.55 2.37; H16 -0.47 2.72 2.75; Al(s) 1.67 1.38 0.17; Al(s) -2.26 0.64 0.16; Al(s) 0.14 -1.06 -0.07; Al(s) -0.75 3.08 0.14"}}, "run_times": ["a search for a fragment's poses with the learned potential PET-MAD (100 atoms): 992 s on 16 vCPUs (Intel Xeon).", "a search for a step's saddles with the learned potential PET-MAD, 2 runs (100 atoms): 1,158 to 1,160 s each on 16 vCPUs (AMD EPYC).", "rev-vdW-DF2 search for a saddle and its ends in our DFT code, with the learned potential PET-MAD choosing the steps, 3 runs (100 atoms): 453 to 5,056 s each on 16 vCPUs (AMD EPYC, Intel Xeon).", "rev-vdW-DF2 relaxation of a slab in our DFT code (84 atoms): 53 s on 16 vCPUs (Intel Xeon).", "rev-vdW-DF2 single point on a slab in our DFT code, with a search for lower electronic states, 3 runs (84 to 100 atoms): 37 to 294 s each on 16 vCPUs (AMD EPYC, Intel Xeon).", "r²SCAN+rVV10 single point on a slab in our DFT code, with a search for lower electronic states, 2 runs (84 to 100 atoms): 130 to 212 s each on 16 vCPUs (AMD EPYC).", "optB88-vdW single point on a slab in our DFT code, with a search for lower electronic states, 2 runs (84 to 100 atoms): 73 to 121 s each on 16 vCPUs (Intel Xeon).", "RPBE single point on a slab in our DFT code, with a search for lower electronic states, 2 runs (84 to 100 atoms): 33 to 44 s each on 16 vCPUs (AMD EPYC, Intel Xeon).", "searches for saddles and their ends with a learned potential, and not DFT (100 atoms): 26 s on one shared H100.", "rev-vdW-DF2 force constants of an adsorbate by finite differences in our DFT code, 3 runs (100 atoms): 538 to 1,352 s each on 16 vCPUs (AMD EPYC, Intel Xeon)."]}